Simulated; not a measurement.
{"formula": "CoPt3", "space_group": "R-3m", "property": "magnetic moments under pressure", "method": {"name": "r²SCAN, from cells of slightly less and more volume with the shape and atoms relaxed, at 0 K", "program": "dft", "known_error": "In our tests of r²SCAN on three strongly magnetic metals, the net moment's fall with pressure was within 12% of the measured one in two of them, but three times too small in YFe₂, and in 29 crystals whose d ln m/d ln V was 1 or more, another meta-GGA found no magnetic order in half, and typically differed by a factor of two in the rest."}, "notes": ["The values leave out spin–orbit coupling.", "The remaining notes are on the crystal's structure and ground state.", "r²SCAN puts the magnetic metals Cr, Fe and Co too low in energy beside many of their compounds, so one that has been made can seem unstable, most of all where that element is among its competing phases.", "r²SCAN can give a metal moments that are too large, or that the real one lacks, and can choose the wrong order."], "structure": {"cell": {"a": 2.726, "c": 26.912}, "sites": [["Co", "3a", 0, 0, 0], ["Pt", "3b", 0, 0, 0.5], ["Pt", "6c", 0, 0, 0.2563]], "relaxed_in": "r²SCAN", "starting_structure": "a calculated one from the Alexandria database"}, "values": {"log_moment_slope_with_log_volume": 0.43, "hydrostatic_bulk_modulus_GPa": 245}, "ground_state": {"method": "r²SCAN", "program": "dft", "energy_above_hull_meV_per_atom": 54, "magnetic_order": "ferromagnetic"}, "notes_on_the_results": {"notes": ["With 2% less and more volume (steps of 0.02 in ln V), and the shape and atoms relaxed, in the same magnetic order, the pressure changes by +5.18 and −4.63 GPa, which is a bulk modulus of 245 GPa. Each 1% of volume changes a by 0.29% and c by 0.43%.", "The integral of the spin density's size, which is 0.84 μB per atom, changes by −0.98% when squeezed and by +0.74% when stretched, so d ln m/d ln V is 0.43. The net moment changes by −0.028 and +0.020 μB per formula unit.", "The remaining notes are on the crystal's structure and ground state.", "The crystal lies 54 meV per atom above another structure of this formula, a measured one (COD 1524398) in space group Pm-3m."]}, "run_times": {"this_property": ["r²SCAN relaxation in a fixed cell, 5 runs (4 atoms, 3,456 k-points, spin-polarised): from 16 s (1 step) to 32 s (3 steps) on 16 vCPUs (AMD EPYC), summing to 1.9 min."]}}